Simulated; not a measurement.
{"title": "First ligand exchange, on hydroxylated α-Al₂O₃(0001), with 15.3 bridging OH per nm²: VCl₄ binds at O–H and loses Cl as HCl", "sort": "first ligand exchange", "process": "Steps of this sort occur in a precursor's half-cycle of atomic layer deposition. These molecules and this surface are one of many combinations that were calculated for comparison, and need not be a working process.", "equation": "O–H* + VCl₄ → O–VCl₃* + HCl", "notation": "A star marks what is bound to the surface.", "surface": "hydroxylated α-Al₂O₃(0001), with 15.3 bridging OH per nm²", "molecules": ["VCl₄, vanadium tetrachloride", "HCl, hydrogen chloride"], "series": [{"series": "on several surfaces: VCl₄ binds at X–H and loses Cl as HCl", "what_changes": "the surface", "here": "hydroxylated α-Al₂O₃(0001), with 15.3 bridging OH per nm²"}, {"series": "on hydroxylated α-Al₂O₃(0001), with 15.3 bridging OH per nm²: MCl₄ binds at O–H and loses Cl as HCl", "what_changes": "the central atom M", "here": "V"}, {"series": "on hydroxylated α-Al₂O₃(0001), with 15.3 bridging OH per nm²: VL₄ binds at O–H and loses L as HL", "what_changes": "the ligand L", "here": "Cl"}, {"series": "on hydroxylated α-Al₂O₃(0001), with 15.3 bridging OH per nm²: a precursor of V binds at O–H and loses Cl as HCl", "what_changes": "the rest of the precursor", "here": "VCl₄"}], "method": {"slab": "The slab was cut from the bulk crystal, with 4 Al–O₃–Al layers, of which the lowest is held. Each outer Al was replaced by three H. Its back is bare and relaxed. The cell has r²SCAN+rVV10's own lattice constants. For this record DFT relaxed all but the 35 held atoms of the slab's 154 (Al₄₉H₂₁O₈₄), in a periodic cell of 12.58 by 12.58 Å at 120° (1.37 nm²) that is 25 Å high.", "dft": "Plane-wave PAW DFT in our DFT code, with a cutoff of 540 eV (around which the plane waves fade out), the Γ point alone, Gaussian smearing of 0.01 eV and a dipole correction. Each gas is one molecule in a box, at the same cutoff. Structures were converged on r²SCAN+rVV10's own forces, to 0.03 eV/Å unless a doubt says otherwise, by our optimiser, in which a learned potential only chooses the next point. Each energy is then a single point with a search for lower electronic states, magnetic ones included. The values in HSE06-D3(BJ), rev-vdW-DF2 and RPBE are such single points on r²SCAN+rVV10's structures, and not those methods' own minima or saddles. RPBE has no dispersion term, so can put a state that dispersion binds, as it does a large adsorbed molecule, far too high.", "search": "Paths were searched with the potential PET-MAD (PET-MAD-S 1.6, learned from r²SCAN without spin), with D3(BJ) added. From 28 choices of reacting atoms it relaxed 212 poses with the bonds half made, tried to climb from 35 of them to saddles, and drove the bonds from 20 other starts, and found 20 paths, repeats included. The choices were of these sorts: at an OH bonded to two Al, with that group's own hydrogen; at an OH bonded to two Al, with the proton of a neighbour, an OH bonded to two Al; at an OH bonded to two Al, with that group's own hydrogen, from a start that also touches an OH bonded to two Al. A second learned potential made 159 further searches for saddles and relaxed 200 poses of the adsorbed gas. 3 of the lowest paths were then tried in DFT. The record gives one that runs downhill from the gas if there is one, and otherwise the lowest, preferring those without side reactions. Each saddle has a negative curvature in DFT, and was followed down on both sides. A lower path, or another reaction altogether, may exist. Any barrier between the gas and the path's start wasn't searched for in DFT.", "zero_point_terms": "They are harmonic, from the vibrations of 12 atoms at and around the reacting bonds, with all the others held. Each is for r²SCAN+rVV10's own states, and needn't suit a method whose value is between others. ", "warnings": "The optimiser's points go through the program's interface for dynamics, which can warn of a trajectory's energy whenever the search jumps to an unrelated structure. A real change of electronic state at a given structure shows against its single point, and is then listed as a doubt."}, "known_errors": ["This sort of step missed our check against measurements. Against 4 measured apparent activation energies, of silanes with silica's OH and of water with Al–CH₃, with zero-point terms added, r²SCAN+rVV10 was off by 0.27 eV on average (31% of their mean size), and too low in 2. On the same structures the error was 0.26 eV (30%) in HSE06-D3(BJ), 0.28 eV (33%) in rev-vdW-DF2, 0.48 eV (56%) in RPBE. Of 5 differences over 0.3 eV between those cases, r²SCAN+rVV10 had the right sign in 3, and was off by 0.45 eV (55%) on average. One reference was measured in supercritical CO₂, and one is our slope through two measured rates. No barrier of a metal precursor, or on a nitride, was checked. As a rough test of energies, one molecule's ligand exchanges in r²SCAN+rVV10 released this share of a whole cycle's measured heat, which includes the film's condensation: 72% for Al₂O₃.", "In 97 random steps of this kind, searched with one potential, a second search with twice the tries found a path more than 0.1 eV lower, or one with no barrier, in 16, where barriers averaged 0.9 eV. Three slower ones hadn't ended, and neither search can find a mechanism that wasn't among its routes.", "On our structures, mostly of non-metals, VASP's single points repeated 133 of r²SCAN+rVV10's barriers to 0.008 eV on average (1% of their mean size), and 159 reaction energies to 0.012 eV (1%). A finer k-mesh moved such values by under 0.01 eV on average (under 1%), and by 0.17 eV at most.", "Energies are electronic ones, extrapolated to no smearing, with no zero-point, thermal or entropy terms and no spin–orbit coupling. They hold for this slab and coverage, and the slab's size wasn't varied for this case."], "doubts": ["Some of these results are doubtful; see the notes after them."], "reacting_bonds": {"site_and_mechanism": "at an OH bonded to two Al, with that group's own hydrogen, from a start that also touches an OH bonded to two Al", "bonds_to_form": ["H135–Cl156", "V155–O114"], "bonds_to_break": ["O114–H135"], "pairs_that_the_search_drew_together": ["V155–O128"], "bonds_free_to_break_or_stay": ["V155–Cl156"]}, "outcome": "Two saddles were found on the path.", "values": [{"quantity": "barrier"}, {"quantity": "saddle's energy from the gas", "definition": "The energy of saddle 2 less that of the reactants apart. It's negative where the saddle lies below the gas's level.", "eV": {"r²SCAN+rVV10": -0.54, "HSE06-D3(BJ)": -0.74, "rev-vdW-DF2": -0.36, "RPBE": 1.23}, "agreement": "The slab's 3 methods with dispersion agree on the sign, and span 0.38 eV, or 70% of r²SCAN+rVV10's value. RPBE, without dispersion, has the opposite sign to r²SCAN+rVV10.", "zero_point_term_to_add_eV": {"r²SCAN+rVV10": -0.16}}, {"quantity": "reverse barrier"}, {"quantity": "adsorption energy", "definition": "The energy of the path's start less that of the reactants apart. It's negative where the gas binds. Only places near the reacting sites were searched.", "eV": {"r²SCAN+rVV10": -1.78, "HSE06-D3(BJ)": -2.07, "rev-vdW-DF2": -1.62, "RPBE": -0.28}, "agreement": "The slab's 3 methods with dispersion agree on the sign, and span 0.45 eV, or 25% of r²SCAN+rVV10's value. RPBE, without dispersion, has the same sign as r²SCAN+rVV10.", "zero_point_term_to_add_eV": {"r²SCAN+rVV10": 0.01}}, {"quantity": "reaction energy", "definition": "The energy of the products apart less that of the reactants apart. It's negative where the step releases energy. The surface after was relaxed from this path's end, and may not be in its lowest form.", "eV": {"r²SCAN+rVV10": -0.84, "HSE06-D3(BJ)": -1.1, "rev-vdW-DF2": -0.68, "RPBE": 0.29}, "agreement": "The slab's 3 methods with dispersion agree on the sign, and span 0.42 eV, or 50% of r²SCAN+rVV10's value. RPBE, without dispersion, has the opposite sign to r²SCAN+rVV10.", "zero_point_term_to_add_eV": {"r²SCAN+rVV10": -0.14}}, {"quantity": "reaction energy to the lowest product found", "definition": "The same equation's energy, to the lowest product of a separate search over sites and conformers, which a learned potential proposed and DFT relaxed. No path to that product was calculated. This case's series take this value. Its route or site, before it relaxed: at an OH bonded to two Al, with that group's own hydrogen, from a start that also touches an OH bonded to two Al.", "eV": {"r²SCAN+rVV10": -1.43, "HSE06-D3(BJ)": -1.69, "rev-vdW-DF2": -1.24, "RPBE": -0.23}, "agreement": "The slab's 3 methods with dispersion agree on the sign, and span 0.45 eV, or 31% of r²SCAN+rVV10's value. RPBE, without dispersion, has the same sign as r²SCAN+rVV10."}, {"quantity": "reaction energy before anything leaves", "definition": "The energy of the path's end less that of the reactants apart.", "eV": {"r²SCAN+rVV10": -1.34, "HSE06-D3(BJ)": -1.61, "rev-vdW-DF2": -1.14, "RPBE": 0.18}, "agreement": "The slab's 3 methods with dispersion agree on the sign, and span 0.47 eV, or 35% of r²SCAN+rVV10's value. RPBE, without dispersion, has the opposite sign to r²SCAN+rVV10.", "zero_point_term_to_add_eV": {"r²SCAN+rVV10": -0.09}}, {"quantity": "desorption energy of what leaves", "definition": "The energy of the products apart less that of the path's end. It includes the surface's relaxation afterwards, and no barrier to it was searched for.", "eV": {"r²SCAN+rVV10": 0.5, "HSE06-D3(BJ)": 0.51, "rev-vdW-DF2": 0.46, "RPBE": 0.11}, "agreement": "The slab's 3 methods with dispersion agree on the sign, and span 0.05 eV, or 10% of r²SCAN+rVV10's value. RPBE, without dispersion, has the same sign as r²SCAN+rVV10.", "zero_point_term_to_add_eV": {"r²SCAN+rVV10": -0.05}}], "notes": ["Where two minima follow each other on the path, the saddle between them wasn't located. They can differ in conformation or in bonding.", "DFT's first path began with a bond already parted or formed, and the way there raised its top to -0.06 eV from the reactants apart in r²SCAN+rVV10. It then tried the proposed paths that start whole and whose saddles lay below that. This record gives the second path. The first's last energy is -0.73 eV."], "states": {"about": "All of these are r²SCAN+rVV10's, unless a key names another method. An atom's number is its place in the cell, and a bonded neighbour is any atom within about 1.3 times the sum of the covalent radii, which at a saddle can be a mere contact. Energies count from the surface before the step, with any arriving gas far away. An imaginary wavenumber is from DFT's curvature along a direction that the optimiser's model gave, so its size is a lower limit. Stiff vibrations are the harmonic ones above 1300 cm⁻¹, of the atoms around the reacting bonds alone. Atoms' moments are Hirshfeld's. A slab's gap and edges are those of the whole thin slab at its k-points, surface states and underside included, so they aren't the material's own. Where a molecule has no bound empty level, its LUMO is a state of its box. The dipole is the whole cell's, and is positive where its positive end is on top.", "in_order": [{"state": "the surface before the step", "is": "a minimum", "lengths_Å": {"O114–H135": 0.96}, "stiff_vibrations_per_cm": [3615, 3837], "bonded_neighbours_Å": {"H135": "O114 0.96"}, "bader_charges_e": {"O114": -1.43, "O128": -1.5, "H135": 0.57}, "gap_eV": {"r²SCAN+rVV10": 5.0, "HSE06-D3(BJ)": 5.69}, "band_edges_from_the_vacuum_eV": {"r²SCAN+rVV10": {"highest_filled": -5.57, "lowest_empty": -0.57}, "HSE06-D3(BJ)": {"highest_filled": -6.32, "lowest_empty": -0.63}}, "dipole_e_Å": 0.84}, {"state": "the arriving gas", "is": "a molecule of VCl₄", "lengths_Å": {"V155–Cl156": 2.13}, "bonded_neighbours_Å": {"V155": "Cl158 2.13, Cl157 2.13, Cl159 2.13, Cl156 2.13", "Cl156": "V155 2.13"}, "bader_charges_e": {"V155": 1.85, "Cl156": -0.46}, "moments_muB": {"molecule": 1.0, "V155": 0.94}, "homo_lumo_gap_eV": {"r²SCAN+rVV10": 0.64, "HSE06-D3(BJ)": 2.49}}, {"state": "the path's start", "is": "a minimum", "energy_eV": -1.78, "lengths_Å": {"H135–Cl156": 2.26, "V155–O114": 3.51, "O114–H135": 0.97, "V155–O128": 1.67, "V155–Cl156": 2.33}, "stiff_vibrations_per_cm": [1375, 2726, 3659], "bonded_neighbours_Å": {"O128": "V155 1.67, Al109 1.96", "H135": "O114 0.97", "V155": "O128 1.67, Cl159 2.27, Cl158 2.30, Cl156 2.33, Cl157 2.36", "Cl156": "V155 2.33"}, "bader_charges_e": {"O114": -1.5, "O128": -1.12, "H135": 0.62, "V155": 1.94, "Cl156": -0.62, "sum over the atoms from the gas": -0.53}, "moments_muB": {"cell": 1.0, "V155": 0.98}, "gap_eV": {"r²SCAN+rVV10": 1.66, "HSE06-D3(BJ)": 3.63}, "dipole_e_Å": -0.72}, {"state": "saddle 1", "is": "a saddle", "energy_eV": -0.6, "lengths_Å": {"H135–Cl156": 2.47, "V155–O114": 2.64, "O114–H135": 0.96, "V155–O128": 1.9, "V155–Cl156": 2.33}, "angles_deg": {"O114–H135–Cl156": 111, "V155–Cl156–H135": 76, "H135–O114–V155": 99, "Cl156–V155–O114": 72}, "imaginary_wavenumber_per_cm": 68, "stiff_vibrations_per_cm": [2845, 3807], "bonded_neighbours_Å": {"H135": "O114 0.96", "V155": "O128 1.90, Cl158 2.26, Cl159 2.26, Cl157 2.29, Cl156 2.33", "Cl156": "V155 2.33"}, "bader_charges_e": {"O114": -1.46, "O128": -1.35, "H135": 0.61, "V155": 1.95, "Cl156": -0.57}, "moments_muB": {"cell": 1.0, "V155": 1.02}, "gap_eV": {"r²SCAN+rVV10": 1.01, "HSE06-D3(BJ)": 2.47}, "dipole_e_Å": -0.45}, {"state": "intermediate 1", "is": "a minimum", "energy_eV": -1.04, "lengths_Å": {"H135–Cl156": 2.49, "V155–O114": 2.26, "O114–H135": 0.97, "V155–O128": 2.12, "V155–Cl156": 2.27}, "other_bonds_since_the_reactants": "O121–V155 formed"}, {"state": "intermediate 2", "is": "a minimum", "energy_eV": -1.19, "lengths_Å": {"H135–Cl156": 4.01, "V155–O114": 2.08, "O114–H135": 0.99, "V155–O128": 2.07, "V155–Cl156": 5.59}, "other_bonds_since_the_reactants": "O124–V155 formed, and Al103–O124 parted"}, {"state": "saddle 2", "is": "a saddle", "energy_eV": -0.54, "lengths_Å": {"H135–Cl156": 1.57, "V155–O114": 1.87, "O114–H135": 1.25, "V155–O128": 2.08, "V155–Cl156": 3.58}, "angles_deg": {"O114–H135–Cl156": 175, "V155–Cl156–H135": 33, "H135–O114–V155": 101, "Cl156–V155–O114": 51}, "imaginary_wavenumber_per_cm": 815, "stiff_vibrations_per_cm": [3185], "bonded_neighbours_Å": {"H135": "O114 1.25, Cl156 1.57", "V155": "O114 1.87, O128 2.08, O124 2.20, Cl158 2.20, Cl159 2.24, Cl157 2.32", "Cl156": "H135 1.57"}, "bader_charges_e": {"O114": -1.29, "O128": -1.44, "H135": 0.52, "V155": 2.03, "Cl156": -0.61}, "moments_muB": {"cell": 1.0, "V155": 0.98}, "gap_eV": {"r²SCAN+rVV10": 0.93, "HSE06-D3(BJ)": 2.56}, "dipole_e_Å": -0.69}, {"state": "the path's end", "is": "a minimum", "energy_eV": -1.34, "lengths_Å": {"H135–Cl156": 1.31, "V155–O114": 1.75, "O114–H135": 3.39, "V155–O128": 2.19, "V155–Cl156": 4.48}, "stiff_vibrations_per_cm": [2566, 3317], "bonded_neighbours_Å": {"H135": "Cl156 1.31", "V155": "O114 1.75, O124 2.17, O128 2.19, Cl158 2.22, Cl157 2.30, Cl159 2.31", "Cl156": "H135 1.31"}, "bader_charges_e": {"O114": -1.27, "O128": -1.46, "H135": 0.36, "V155": 2.02, "Cl156": -0.38}, "moments_muB": {"cell": 1.0, "V155": 0.99}, "gap_eV": {"r²SCAN+rVV10": 1.32, "HSE06-D3(BJ)": 3.28}, "dipole_e_Å": -0.51, "other_bonds_since_the_reactants": "O124–V155 formed"}, {"state": "the surface after the step", "is": "a minimum", "lengths_Å": {"V155–O114": 1.76, "V155–O128": 2.16}, "stiff_vibrations_per_cm": [3310], "bonded_neighbours_Å": {"V155": "O114 1.76, O128 2.16, O124 2.23, Cl158 2.23, Cl159 2.25, Cl157 2.31"}, "bader_charges_e": {"O114": -1.28, "O128": -1.46, "V155": 2.02}, "moments_muB": {"cell": 1.0, "V155": 0.98}, "gap_eV": {"r²SCAN+rVV10": 1.22, "HSE06-D3(BJ)": 3.18}, "band_edges_from_the_vacuum_eV": {"r²SCAN+rVV10": {"highest_filled": -6.17, "lowest_empty": -4.94}, "HSE06-D3(BJ)": {"highest_filled": -7.56, "lowest_empty": -4.38}}, "dipole_e_Å": -0.43, "other_bonds_since_the_reactants": "O124–V155 formed"}, {"state": "the leaving gas", "is": "a molecule of HCl", "lengths_Å": {"H135–Cl156": 1.28}, "stiff_vibrations_per_cm": [2969], "bonded_neighbours_Å": {"H135": "Cl156 1.28", "Cl156": "H135 1.28"}, "bader_charges_e": {"H135": 0.29, "Cl156": -0.29}, "homo_lumo_gap_eV": {"r²SCAN+rVV10": 7.77, "HSE06-D3(BJ)": 8.29}}]}, "structures": {"about": "Positions in Å of the reacting groups and the atoms that hold them, with the vacuum along +z. The slab is periodic in its plane, so two bonded atoms may be printed a cell apart. The minima and saddles are r²SCAN+rVV10's."}, "notes_on_the_results": {"doubts": ["By the path's start, O128–H151 parted too. The equation doesn't show that, and the energies include it."]}, "run_times": ["search for the step's paths with the learned potential PET-MAD and D3(BJ) (159 atoms): 7,434 s on 16 vCPUs (AMD EPYC).", "first guesses at the step's saddles with the learned potential PET-MAD and D3(BJ) (159 atoms): 540 s on 16 vCPUs (AMD EPYC).", "searches for saddles and their ends with a learned potential, and not DFT, 3 runs (159 atoms): 23 to 408 s each on one shared H100.", "turning groups about their bonds, with no energies: 2 s on 4 vCPUs (AMD EPYC).", "relaxations with a learned potential, and not DFT, 2 runs (157 to 159 atoms): 19 to 53 s each on one shared H100.", "checks of the proposed structures with the learned potential PET-MAD and D3(BJ), 2 runs (159 atoms): 47 to 1,381 s each on 8 vCPUs (AMD EPYC).", "r²SCAN+rVV10 relaxation in our DFT code, with the learned potential PET-MAD choosing the steps, 12 runs (154 to 159 atoms): 34 to 1,445 s each on 16 vCPUs (AMD EPYC, Intel Xeon).", "r²SCAN+rVV10 single point in our DFT code, with a search for lower electronic states, 23 runs (154 to 159 atoms): 48 to 1,046 s each on 16 vCPUs (AMD EPYC, AMD EPYC 9755, Intel Xeon).", "r²SCAN+rVV10 relaxation of a molecule in our DFT code, with the learned potential PET-MAD choosing the steps, 3 runs (2 to 5 atoms): 10 to 296 s each on 8 vCPUs (AMD EPYC, Intel Xeon).", "r²SCAN+rVV10 single point of a molecule in our DFT code, with a search for lower electronic states, 3 runs (2 to 5 atoms): 18 to 210 s each on 8 vCPUs (AMD EPYC 9755, Intel Xeon).", "r²SCAN+rVV10 search for saddles and their ends in our DFT code, with the learned potential PET-MAD choosing the steps, 4 runs (159 atoms): 1,522 to 11,757 s each on 16 vCPUs (AMD EPYC, Intel Xeon).", "search for the lowest product with the learned potential PET-MAD and D3(BJ) (159 atoms): 664 s on 16 vCPUs (AMD EPYC).", "rev-vdW-DF2 single point in our DFT code, with a search for lower electronic states, 3 runs (154 to 159 atoms): 30 to 170 s each on 16 vCPUs (AMD EPYC, Intel Xeon).", "RPBE single point in our DFT code, with a search for lower electronic states, 3 runs (154 to 159 atoms): 27 to 160 s each on 16 vCPUs (AMD EPYC, Intel Xeon).", "HSE06-D3(BJ) single point in our DFT code, with a search for lower electronic states, 3 runs (154 to 159 atoms): 16 to 18 s each on one H100.", "ωB97M-V single point in our DFT code, with a search for lower electronic states, 2 runs (157 to 159 atoms): 46 to 71 s each on one H100.", "rev-vdW-DF2 single point of a molecule in our DFT code, with a search for lower electronic states, 3 runs (2 to 5 atoms): 15 to 68 s each on 8 vCPUs (AMD EPYC, AMD EPYC 9755).", "RPBE single point of a molecule in our DFT code, with a search for lower electronic states, 3 runs (2 to 5 atoms): 10 to 36 s each on 8 vCPUs (AMD EPYC, AMD EPYC 9755).", "HSE06-D3(BJ) single point of a molecule in our DFT code, with a search for lower electronic states (5 atoms): 129 s on 16 vCPUs (Intel Xeon).", "HSE06-D3(BJ) single point of a molecule in our DFT code, with a search for lower electronic states, 2 runs (2 atoms): 14 to 21 s each on 8 vCPUs (AMD EPYC, AMD EPYC 9755).", "rev-vdW-DF2 single points on 5 structures in our DFT code, with a search for lower electronic states, 2 runs (159 atoms): 438 to 742 s each on 16 vCPUs (Intel Xeon).", "RPBE single points on 5 structures in our DFT code, with a search for lower electronic states, 2 runs (159 atoms): 359 to 473 s each on 16 vCPUs (Intel Xeon).", "HSE06-D3(BJ) single points on 5 structures in our DFT code, with a search for lower electronic states, 2 runs (159 atoms): 108 s each on one H100.", "r²SCAN+rVV10 force constants by finite differences in our DFT code, 13 runs (154 to 159 atoms): 297 to 5,059 s each on 16 vCPUs (AMD EPYC, Intel Xeon, Intel Xeon 6975P-C).", "r²SCAN+rVV10 force constants by finite differences in our DFT code, 3 runs (2 to 5 atoms): 30 to 629 s each on 8 vCPUs (AMD EPYC 9755, Intel Xeon)."]}